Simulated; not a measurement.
{"material": "amorphous Zr₀.₇Nb₀.₃O₁.₃₁N₀.₅₆ on 4H-SiC", "family": "amorphous insulators on GaN and silicon carbide", "design": {"channel": "4H-SiC", "host": "Zr", "guest": "Nb", "share": 0.3, "nitrogen": 0.3}, "what": "one cell of amorphous Zr₀.₇Nb₀.₃O₁.₃₁N₀.₅₆", "formula": "Nb11Zr26N21O48", "method": "Quenched from the melt with the learned potential PET-MAD, which also gave the vibrations, and relaxed with its cell in r²SCAN (our DFT code). The gap with vibrations is from one snapshot, so its difference from the gap at rest is noisy. A gap is at Γ. It passes over one filled level for every 20 anions, and up to as many empty ones that are spread over fewer than ten atoms. The optical permittivity is from r²SCAN in VASP.", "check_against_measurements": {"summary": "Barriers for holes were compared with 18 photoemission values from three groups, mostly of simple oxides on GaN. A change of insulator within one group's values was 0.63 eV off, against 1.03 eV for predicting no change, but among the metal oxides alone it was hardly better than predicting no change. Barriers for electrons failed the same check (1.6 eV off, no better than no change), and oxynitrides, the interface's own dipole and the other properties are unchecked.", "properties": {"barrier for holes": {"bar": "missed, with an error in a change of 0.63 eV, where 0.5 was allowed and predicting no change gives 1.03", "least_change_taken_as_resolved": "0.65 eV"}}, "failed": {"barrier for electrons": "an error in a change of 1.63 eV, against a bar of 0.50 and 1.60 for predicting no change"}}, "known_limit": "Against 12 measured cases on GaN and SiC, ten of this method's conduction edges were within about 0.8 eV, as often high as low. MgO's was about 3 eV too low, and that of an oxide of Al and Ti 1.5 eV too high. So a change in the barrier for electrons between insulators was no better than predicting none.", "caveats": ["By our own rule, a cell is partly crystallised if its cations' strongest Bragg peak is over half a perfect crystal's. Glassy ones have 0.15 to 0.4 of it, and some lie between.", "The hybrid's gaps of these glasses can miss those of real films by about 2 eV either way. Silica's is 9.9 eV against a measured 8.9 (Afanas'ev and Stesmans, 2000), and MgO's barriers on GaN are 2.3 eV for holes and 0.1 for electrons, against a measured 1.2 and 2.8 (Supardan and colleagues, 2019)."], "quench_ps": 13.8, "partly_crystallised": false, "density_g_cm3": 5.511, "optical_permittivity_zz": 6.054, "gap_ev": {"r2scan": 2.648, "hse06": 3.46, "dielectric_dependent_pbe0": 3.559, "dielectric_dependent_pbe0_with_vibrations": 3.547}, "cations": {"Nb": {"anions_around": 5.727, "median_bond_angstrom": 2.042}, "Zr": {"anions_around": 6.846, "median_bond_angstrom": 2.166}}, "largest_force_left_ev_angstrom": 0.079, "structure_from_learned_potential": {"lattice_angstrom": [[11.011, 0.0, 0.0], [0.0, 11.011, 0.0], [0.0, 0.0, 11.011]], "sites_fractional": [["O", 0.6714, 0.5249, 0.2193], ["O", 0.8572, 0.0641, 0.6534], ["O", 0.2253, 0.1745, 0.3], ["O", 0.0205, 0.1442, 0.173], ["N", 0.6183, 0.7493, 0.6376], ["N", 0.3618, 0.1782, 0.477], ["Zr", 0.9848, 0.9884, 0.498], ["Zr", 0.2466, 0.9979, 0.686], ["Zr", 0.4182, 0.2415, 0.3019], ["O", 0.7516, 0.0274, 0.8795], ["Zr", 0.2045, 0.1447, 0.106], ["O", 0.1317, 0.8674, 0.7323], ["N", 0.5386, 0.0079, 0.7274], ["Zr", 0.7167, 0.0185, 0.3415], ["Zr", 0.5118, 0.7995, 0.4871], ["O", 0.1756, 0.6452, 0.6941], ["Nb", 0.6278, 0.3663, 0.7612], ["O", 0.6975, 0.5166, 0.8638], ["N", 0.1444, 0.0768, 0.5426], ["O", 0.3378, 0.4425, 0.8753], ["Nb", 0.4638, 0.8609, 0.9121], ["Nb", 0.2738, 0.0181, 0.4097], ["Zr", 0.998, 0.9627, 0.1916], ["O", 0.6718, 0.1784, 0.4787], ["N", 0.9579, 0.8093, 0.5432], ["N", 0.7904, 0.3164, 0.7335], ["Zr", 0.0013, 0.7288, 0.3698], ["O", 0.5791, 0.8424, 0.3054], ["O", 0.3839, 0.6529, 0.5352], ["N", 0.0492, 0.7416, 0.1709], ["Nb", 0.7268, 0.542, 0.0458], ["O", 0.5366, 0.5329, 0.0371], ["O", 0.2099, 0.3971, 0.6379], ["N", 0.1661, 0.9535, 0.0835], ["Zr", 0.9555, 0.3176, 0.108], ["N", 0.9183, 0.9138, 0.0286], ["Nb", 0.7503, 0.8771, 0.0128], ["N", 0.9052, 0.5159, 0.9973], ["O", 0.8952, 0.5922, 0.3265], ["Nb", 0.5787, 0.655, 0.7696], ["N", 0.9165, 0.5769, 0.7228], ["O", 0.1109, 0.2748, 0.0066], ["O", 0.5758, 0.6394, 0.4], ["Zr", 0.6831, 0.164, 0.0521], ["Zr", 0.0718, 0.901, 0.922], ["Nb", 0.001, 0.7349, 0.6916], ["Nb", 0.0517, 0.6121, 0.059], ["N", 0.4394, 0.818, 0.0801], ["O", 0.8766, 0.1047, 0.4175], ["N", 0.3684, 0.9389, 0.5424], ["Zr", 0.6981, 0.9221, 0.7151], ["O", 0.9021, 0.8311, 0.7912], ["Zr", 0.5187, 0.0966, 0.5481], ["Zr", 0.2187, 0.5626, 0.5317], ["O", 0.5492, 0.361, 0.3759], ["O", 0.5251, 0.0445, 0.9881], ["O", 0.5543, 0.2782, 0.1515], ["O", 0.8595, 0.2015, 0.9871], ["N", 0.5256, 0.0739, 0.3322], ["O", 0.2901, 0.1743, 0.7361], ["O", 0.07, 0.0668, 0.8429], ["O", 0.905, 0.3554, 0.2795], ["Zr", 0.9068, 0.1379, 0.8228], ["Nb", 0.9192, 0.4511, 0.8222], ["O", 0.8768, 0.8914, 0.3218], ["O", 0.2374, 0.6168, 0.057], ["O", 0.3299, 0.3626, 0.1694], ["O", 0.0121, 0.2928, 0.7819], ["Zr", 0.5583, 0.6792, 0.2117], ["O", 0.9914, 0.305, 0.5246], ["Nb", 0.4832, 0.9777, 0.1869], ["Zr", 0.1949, 0.3124, 0.8379], ["N", 0.6367, 0.809, 0.8729], ["O", 0.3257, 0.2245, 0.9595], ["O", 0.183, 0.6646, 0.3548], ["O", 0.3818, 0.1139, 0.1535], ["O", 0.7488, 0.1717, 0.2284], ["O", 0.1183, 0.4183, 0.3826], ["Zr", 0.8244, 0.2341, 0.5557], ["O", 0.1059, 0.9281, 0.3561], ["N", 0.3303, 0.4352, 0.4235], ["Zr", 0.2513, 0.607, 0.858], ["N", 0.7252, 0.7097, 0.0824], ["Zr", 0.246, 0.5012, 0.2586], ["O", 0.7609, 0.3604, 0.0937], ["O", 0.5319, 0.2413, 0.6871], ["O", 0.5706, 0.2808, 0.9152], ["O", 0.7808, 0.4014, 0.4646], ["O", 0.3322, 0.9693, 0.8588], ["Zr", 0.7074, 0.349, 0.28], ["Zr", 0.4509, 0.1369, 0.8383], ["Zr", 0.4431, 0.3791, 0.0269], ["Zr", 0.2565, 0.7848, 0.1801], ["O", 0.0943, 0.714, 0.9113], ["Nb", 0.9451, 0.4554, 0.4229], ["N", 0.6807, 0.9757, 0.1388], ["O", 0.3837, 0.6332, 0.2381], ["O", 0.0848, 0.4682, 0.1562], ["N", 0.5589, 0.4957, 0.6696], ["O", 0.1041, 0.481, 0.871], ["O", 0.0289, 0.5882, 0.5133], ["Zr", 0.1949, 0.2805, 0.4994], ["O", 0.6476, 0.9454, 0.5146], ["Zr", 0.4981, 0.5019, 0.487], ["N", 0.4179, 0.7094, 0.8257], ["N", 0.3409, 0.9051, 0.2878]]}, "structure_after_r2scan": {"lattice_angstrom": [[11.172, -0.099, -0.104], [-0.099, 10.699, -0.13], [-0.104, -0.13, 11.237]], "sites_fractional": [["O", 0.6829, 0.5386, 0.2088], ["O", 0.8918, 0.0727, 0.653], ["O", 0.2095, 0.2073, 0.3072], ["O", 0.0127, 0.1381, 0.1773], ["N", 0.5937, 0.7428, 0.6274], ["N", 0.3721, 0.1642, 0.4626], ["Zr", 0.9759, 0.006, 0.478], ["Zr", 0.221, 0.9967, 0.6871], ["Zr", 0.4255, 0.2584, 0.3047], ["O", 0.7526, 0.0173, 0.8573], ["Zr", 0.1993, 0.1561, 0.1294], ["O", 0.0992, 0.8642, 0.7369], ["N", 0.5225, 0.9996, 0.7495], ["Zr", 0.7268, 0.0146, 0.307], ["Zr", 0.4961, 0.8075, 0.4698], ["O", 0.1838, 0.6459, 0.6924], ["Nb", 0.6226, 0.3468, 0.7452], ["O", 0.6757, 0.5198, 0.8585], ["N", 0.1454, 0.08, 0.5387], ["O", 0.3313, 0.4273, 0.885], ["Nb", 0.4639, 0.8465, 0.916], ["Nb", 0.2754, 0.0094, 0.4239], ["Zr", 0.9853, 0.9507, 0.1632], ["O", 0.6493, 0.2279, 0.5927], ["N", 0.956, 0.8295, 0.5289], ["N", 0.7957, 0.3181, 0.7536], ["Zr", 0.0088, 0.7407, 0.366], ["O", 0.6023, 0.853, 0.2778], ["O", 0.3817, 0.6568, 0.5245], ["N", 0.0385, 0.7458, 0.1671], ["Nb", 0.7284, 0.545, 0.0281], ["O", 0.5338, 0.5411, 0.0449], ["O", 0.2233, 0.4028, 0.6212], ["N", 0.1749, 0.9553, 0.1041], ["Zr", 0.9487, 0.3115, 0.113], ["N", 0.9487, 0.9177, 0.975], ["Nb", 0.777, 0.8791, 0.9787], ["N", 0.9069, 0.5149, 0.9845], ["O", 0.8918, 0.6013, 0.3397], ["Nb", 0.5679, 0.6462, 0.761], ["N", 0.9264, 0.5621, 0.7086], ["O", 0.1037, 0.2727, 0.0179], ["O", 0.5707, 0.6502, 0.3893], ["Zr", 0.6876, 0.1703, 0.0512], ["Zr", 0.1291, 0.9035, 0.93], ["Nb", 0.9824, 0.7376, 0.6713], ["Nb", 0.0494, 0.6098, 0.0593], ["N", 0.44, 0.8132, 0.0824], ["O", 0.8264, 0.1087, 0.4378], ["N", 0.3485, 0.9331, 0.5577], ["Zr", 0.6792, 0.905, 0.7043], ["O", 0.8503, 0.8078, 0.7431], ["Zr", 0.5035, 0.1046, 0.586], ["Zr", 0.2197, 0.5648, 0.5312], ["O", 0.568, 0.3636, 0.3818], ["O", 0.531, 0.0416, 0.0132], ["O", 0.5573, 0.2917, 0.1539], ["O", 0.861, 0.1963, 0.9811], ["N", 0.5592, 0.0919, 0.3034], ["O", 0.284, 0.1625, 0.7451], ["O", 0.104, 0.073, 0.851], ["O", 0.9064, 0.3679, 0.2824], ["Zr", 0.9235, 0.107, 0.8336], ["Nb", 0.9278, 0.4415, 0.817], ["O", 0.8906, 0.9062, 0.3168], ["O", 0.2307, 0.6132, 0.0827], ["O", 0.3305, 0.3609, 0.1642], ["O", 0.0142, 0.2736, 0.7803], ["Zr", 0.5538, 0.6763, 0.2006], ["O", 0.9977, 0.3003, 0.5171], ["Nb", 0.4785, 0.9797, 0.1942], ["Zr", 0.1869, 0.2868, 0.8564], ["N", 0.6283, 0.8001, 0.865], ["O", 0.318, 0.2057, 0.9775], ["O", 0.1864, 0.673, 0.343], ["O", 0.369, 0.1106, 0.1818], ["O", 0.7621, 0.1858, 0.2208], ["O", 0.1212, 0.4385, 0.3928], ["Zr", 0.8332, 0.2432, 0.5816], ["O", 0.1123, 0.9293, 0.3481], ["N", 0.3407, 0.4256, 0.4089], ["Zr", 0.2444, 0.5945, 0.8489], ["N", 0.747, 0.7138, 0.058], ["Zr", 0.2428, 0.4975, 0.2549], ["O", 0.7651, 0.3644, 0.0894], ["O", 0.4796, 0.2423, 0.7189], ["O", 0.572, 0.2766, 0.9182], ["O", 0.7906, 0.4015, 0.4704], ["O", 0.3168, 0.944, 0.8676], ["Zr", 0.7126, 0.3658, 0.2745], ["Zr", 0.4397, 0.1267, 0.8584], ["Zr", 0.4458, 0.3805, 0.0265], ["Zr", 0.2544, 0.7814, 0.197], ["O", 0.1145, 0.7107, 0.9207], ["Nb", 0.9453, 0.4628, 0.428], ["N", 0.7551, 0.9793, 0.1147], ["O", 0.3861, 0.6292, 0.242], ["O", 0.0746, 0.4672, 0.1603], ["N", 0.5576, 0.4817, 0.6599], ["O", 0.1069, 0.4667, 0.8687], ["O", 0.0369, 0.6122, 0.5135], ["Zr", 0.1932, 0.2801, 0.486], ["O", 0.6136, 0.9597, 0.5244], ["Zr", 0.4985, 0.5082, 0.4811], ["N", 0.415, 0.6926, 0.8306], ["N", 0.3669, 0.8918, 0.3141]]}, "run_times": ["r²SCAN and HSE06 on the channel's crystal in our DFT code (8 atoms): 8 s on 16 vCPUs (Intel Xeon).", "melt, quench and vibrations of the glass with PET-MAD, 6 runs (106 atoms): 2,060 to 2,138 s each on 4 vCPUs (AMD EPYC).", "r²SCAN relaxation of the glass in our DFT code, 6 runs (106 atoms): 208 to 1,317 s each on 16 vCPUs (AMD EPYC, Intel Xeon).", "levels of the glass in our DFT code, once with HSE06 and twice with dielectric-dependent PBE0, 6 runs (106 atoms): 224 to 548 s each on 16 vCPUs (AMD EPYC, Intel Xeon).", "melt and quench of the insulator on the channel with PET-MAD, 10 runs (276 atoms): 1,220 to 1,739 s each on 16 vCPUs (AMD EPYC).", "r²SCAN relaxation of the stack in our DFT code, 10 runs (372 atoms): 211 to 527 s each on 16 vCPUs (AMD EPYC, Intel Xeon)."]}